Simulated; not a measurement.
{"formula": "Y3InO6", "space_group": "R-3", "property": "spin–orbit splittings at the band edges", "method": {"name": "r²SCAN with spin–orbit coupling", "program": "dft", "known_error": "In our tests on 11 semiconductors with no atom heavier than tellurium, r²SCAN's split-off energies were typically 5% under the measured ones (in Carrier and Wei, arXiv:cond-mat/0403409), while its gaps are usually too narrow, and its spin splittings have had only one test against measurement (Sakano et al., arXiv:1205.3005)."}, "notes": ["The bands, and so the gap, were made self-consistent with spin–orbit coupling, with no atom moved.", "The crystal has an inversion, which with time reversal keeps every level twofold, so no band's spins are split.", "Coordinates of k are in the reciprocal axes of the conventional cell.", "The remaining notes are on the crystal's structure and ground state.", "The gap in r²SCAN is typically 20 to 30% too narrow, by our tests."], "caution": "The crystal's structure or ground state is in some doubt; see the notes after the results.", "structure": {"cell": {"a": 9.521, "c": 11.064}, "sites": [["Y", "18f", 0.0407, 0.2664, 0.2065], ["In", "3a", 0, 0, 0], ["In", "3b", 0, 0, 0.5], ["O", "18f", 0.0268, 0.2136, 0.4028], ["O", "18f", 0.0281, 0.1873, 0.8752]], "relaxed_in": "r²SCAN", "starting_structure": "a calculated one from the Alexandria database"}, "values": {"r²SCAN_gap_without_the_coupling_eV": 4.23, "r²SCAN_gap_with_the_coupling_eV": 4.22, "valence_top_at": "zone-boundary point k = (0, 1, 0.5)", "conduction_bottom_at": "Γ", "valence_spin_splitting_meV": 0, "valence_spin_splitting_coefficient_α_eV_Å": 0, "conduction_spin_splitting_meV": 0, "conduction_spin_splitting_coefficient_α_eV_Å": 0}, "measured": ["Measured on Y1.5In0.5O3 (alloy, Ia-3): band gap 4.7 eV (film, UV-vis transmission)."], "ground_state": {"method": "r²SCAN", "program": "dft", "energy_above_hull_meV_per_atom": 9, "magnetic_order": "none"}, "notes_on_the_results": {"notes": ["Without the coupling, neither edge is a threefold level that lies clear of the other bands, so no split-off energy is given.", "The remaining notes are on the crystal's structure and ground state.", "Learned potentials relaxed some other structures of this formula and put them higher, and DFT didn't calculate them, so one may still be lower."]}, "run_times": {"this_property": ["r²SCAN+SOC single point with band energies (20 atoms, 32 k-points, with a search for the band edges): 3.2 min on 16 vCPUs (AMD EPYC)."]}}